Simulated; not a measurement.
{"formula": "RbInP2Se6", "space_group": "P-1", "property": "Bader charges", "method": {"name": "r²SCAN+rVV10, with Bader's analysis of the density", "program": "our DFT code", "known_error": "In our tests on over 100 crystals, our DFT code's and VASP's mean charges of an element differed by 0.01 e in the median, and by about 0.3 e at most, in perchlorates, where our DFT code's match a calculation with all the electrons."}, "notes": ["A Bader charge is not an oxidation state: in a salt it's usually smaller, and in an alloy it also counts how the atoms share the space.", "Our own script averages the atoms' charges, and gives any maximum of the density on a bond between two like atoms of a non-metal or metalloid to those atoms.", "The remaining notes are on the crystal's structure and ground state.", "The gap in r²SCAN+rVV10 is typically 20 to 30% too narrow, by our tests."], "values": {"mean_charges_e": {"Rb": 0.82, "In": 1.21, "P": 0.42, "Se": -0.48}, "mean_basin_volumes_Å3": {"Rb": 28.9, "In": 17.2, "P": 15.0, "Se": 33.2}}, "structure": {"cell": {"a": 6.502, "b": 7.696, "c": 12.284, "alpha": 100.57, "beta": 93.77, "gamma": 112.9}, "sites": [["Rb", "2i", 0.2195, 0.3224, 0.0486], ["In", "2i", 0.292, 0.0683, 0.5908], ["P", "2i", 0.0685, 0.6563, 0.2995], ["P", "2i", 0.1997, 0.9411, 0.2468], ["Se", "2i", 0.0527, 0.2792, 0.5362], ["Se", "2i", 0.0933, 0.9859, 0.7745], ["Se", "2i", 0.1959, 0.5579, 0.8243], ["Se", "2i", 0.3331, 0.9098, 0.0934], ["Se", "2i", 0.3593, 0.5821, 0.324], ["Se", "2i", 0.4639, 0.1505, 0.3894]], "relaxed_in": "r²SCAN+rVV10", "starting_structure": "a calculated one from the Open Quantum Materials Database"}, "ground_state": {"method": "r²SCAN+rVV10", "program": "our DFT code", "energy_above_hull_meV_per_atom": 0, "magnetic_order": "none"}, "run_times": {"this_property": ["Our DFT code, r²SCAN+rVV10 single point with Bader charges (20 atoms, 90 k-points): 16 s on 16 vCPUs (AMD EPYC)."]}}